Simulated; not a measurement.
{"material": "amorphous Ge₂₈Se₇₂", "family": "infrared chalcogenide glasses", "design": {"base": "Se", "second": "Ge", "second_percent": 28, "third": null, "third_percent": 0, "fourth": null, "fourth_percent": 0}, "nominal_atomic_percent": {"Ge": 28.0, "Se": 72.0}, "method": "One cell of this glass, which learned potentials quenched from the melt and DFT then relaxed. One cell's values scatter about the glass's. The melts were cooled under a load, which was chosen to bring six trial glasses near their measured densities. So fast a quench leaves more disorder than a real glass has, and the composition may really crystallise or unmix. VASP then calculated the cells in r²SCAN+rVV10 at one k-point, without spin. A cell counts as relaxed if no force is over 0.15 eV/Å. A learned potential proposes how the ions follow a strain or a field, and directions in which it slides are pinned. That can leave one cell's modulus a fifth too high. The moduli are Voigt's averages, an upper bound. Neighbours are counted within 0.4 Å of the sum of their covalent radii but not across four-membered rings, and their means are over the atoms. The mean bond length averages each kind of bond's median. The formation energy is from the elements' crystals and molecules, whose runs had their own cutoff and k-meshes, with no correction. The electrons' responses are plain r²SCAN's. The spectrum is of independent electrons on a finer mesh, with the empty bands raised by HSE06's shift. Tauc's line is fitted where α is 100,000 to 400,000 per cm. The index is at 1550 nm, from that spectrum alone. The index leaves out the defects' absorption, below the Tauc gap or under 0.25 eV in r²SCAN. A nearly gapless cell's index can be a fifth from the others'.", "check_against_measurements": {"summary": "Against measurements on chalcogenide films and glasses, this method's mean error, and its root-mean-square error in a change, were: density 3% low and 4% (32 cases, and 1 with no value); Young's modulus 14% low and 20% (32 cases); index 7% high and 11% (18 cases); dielectric constant κ 4% high and 24% (8 cases, and 2 with no value); Tauc gap 22% low and 29% (27 cases). Over amorphous materials of all sorts, they were 1% high and 2% for 50 bond lengths, and 1% high and 13% for 53 coordination numbers. Between like materials the Tauc gap did no better than predicting no change. There were too few cases to judge dielectric constant κ. No formation energy or thermal conductivity was compared.", "properties": {"density": {"bar": "met", "least_change_taken_as_resolved": "10%"}, "Young's modulus": {"bar": "missed, with an error in a change of 20%, against a bar of 13% and 44% for predicting no change", "least_change_taken_as_resolved": "22%"}, "refractive index": {"bar": "missed, with an error in a change of 11%, against a bar of 3.5% and 22% for predicting no change", "least_change_taken_as_resolved": "13%"}, "mean bond length": {"bar": "missed, with an error in a change of 2.7% among films, against a bar of 2% and 22% for predicting no change", "least_change_taken_as_resolved": "4%"}, "mean coordination number": {"bar": "missed, with an error in a change of 13% (15% among films), against a bar of 10% and 69% for predicting no change", "least_change_taken_as_resolved": "17%"}}, "failed": {"Tauc gap, between like materials": "an error in a change of 29%, against a bar of 9% and 24% for predicting no change"}}, "atoms_in_the_cell": {"Ge": 28, "Se": 72}, "density_g_per_cm3": 4.154, "youngs_modulus_gpa": 13.132, "mean_coordination": 2.56, "mean_bond_length_angstrom": 2.38, "formation_energy_ev_per_atom": -0.167, "bulk_modulus_gpa": 10.496, "shear_modulus_gpa": 5.084, "failures": [], "structure_from_the_learned_potential": {"cubic_cell_side_angstrom": 14.58, "positions_angstrom": {"Ge": [[2.966, 6.333, 10.621], [2.192, 7.98, 1.136], [6.61, 11.251, 3.293], [4.175, 2.897, 2.631], [1.959, 13.346, 12.631], [12.435, 7.15, 10.067], [11.34, 1.356, 8.779], [7.714, 2.852, 1.502], [3.04, 10.446, 14.168], [13.411, 3.034, 4.598], [1.94, 12.968, 9.028], [9.044, 9.752, 14.177], [5.556, 4.335, 10.689], [13.862, 0.115, 10.861], [7.305, 13.573, 9.665], [9.768, 10.525, 5.374], [7.627, 10.091, 10.679], [0.834, 2.164, 2.036], [11.362, 10.01, 11.901], [9.322, 8.159, 8.102], [0.553, 6.449, 12.543], [12.734, 4.527, 7.412], [7.046, 2.737, 4.942], [6.794, 1.72, 10.914], [6.044, 14.24, 3.272], [0.28, 1.3, 7.799], [13.058, 10.021, 4.177], [1.713, 9.337, 5.418]], "Se": [[3.77, 8.482, 4.502], [5.216, 6.536, 11.381], [7.969, 5.47, 13.715], [14.524, 8.157, 4.331], [1.984, 4.64, 11.961], [12.092, 11.791, 13.295], [3.289, 13.772, 14.54], [1.474, 8.088, 11.078], [7.672, 3.623, 7.046], [5.073, 2.605, 12.278], [4.801, 12.02, 14.064], [14.399, 4.176, 2.816], [14.574, 0.044, 13.119], [11.551, 4.265, 5.375], [1.883, 10.273, 1.667], [3.173, 5.905, 8.311], [12.781, 0.37, 7.168], [7.38, 10.485, 5.416], [10.956, 8.887, 4.123], [4.537, 12.431, 3.534], [14.274, 12.635, 9.729], [4.107, 3.796, 8.819], [6.221, 9.442, 1.822], [10.748, 8.322, 13.417], [9.93, 12.037, 14.214], [1.348, 11.629, 4.943], [7.084, 5.17, 1.3], [5.973, 11.703, 10.092], [3.009, 6.776, 3.083], [9.982, 4.326, 14.021], [1.45, 11.047, 12.502], [12.938, 5.748, 11.916], [13.207, 0.691, 4.205], [0.395, 2.027, 10.013], [11.546, 3.673, 9.235], [5.855, 0.726, 8.95], [7.901, 13.076, 2.399], [9.694, 11.201, 10.672], [9.019, 13.291, 8.015], [5.409, 4.287, 4.086], [8.482, 8.854, 1.728], [10.088, 6.962, 10.012], [3.823, 8.213, 14.008], [11.498, 0.291, 10.899], [7.144, 8.485, 8.968], [3.302, 4.23, 0.883], [13.096, 9.41, 10.418], [2.042, 14.488, 7.12], [3.185, 14.06, 10.739], [9.039, 2.17, 14.232], [0.312, 3.451, 6.613], [13.781, 11.563, 5.887], [0.201, 6.952, 0.271], [9.051, 6.901, 6.081], [13.704, 0.582, 1.861], [8.891, 2.372, 3.479], [9.255, 1.021, 7.704], [2.54, 1.492, 3.603], [3.073, 10.888, 8.471], [11.011, 12.333, 2.642], [6.007, 0.656, 5.4], [7.03, 5.848, 6.662], [1.857, 2.563, 14.541], [7.848, 3.791, 10.37], [8.118, 14.538, 11.705], [13.442, 6.725, 7.925], [13.155, 11.337, 2.205], [10.71, 12.675, 4.965], [5.698, 1.348, 1.444], [10.51, 10.138, 7.599], [7.035, 9.437, 12.898], [1.549, 9.207, 7.831]]}}, "structure_relaxed_by_dft": {"cubic_cell_side_angstrom": 14.558, "positions_angstrom": {"Ge": [[2.87, 6.411, 10.571], [2.157, 7.945, 1.202], [6.52, 11.159, 3.322], [4.201, 2.767, 2.408], [1.951, 13.358, 12.67], [12.376, 7.295, 10.068], [11.378, 1.592, 8.8], [7.815, 2.82, 1.476], [3.012, 10.418, 14.196], [13.766, 3.044, 4.716], [1.974, 12.829, 9.051], [8.903, 9.74, 14.184], [5.452, 4.386, 10.608], [13.915, 0.177, 10.765], [7.374, 13.589, 9.619], [9.72, 10.506, 5.368], [7.603, 10.107, 10.668], [0.863, 2.07, 1.904], [11.328, 10.122, 12.019], [9.275, 8.135, 8.131], [0.484, 6.516, 12.536], [13.193, 4.418, 7.836], [6.957, 2.768, 4.876], [6.812, 1.808, 10.816], [6.064, 14.18, 3.193], [0.512, 1.359, 7.666], [13.021, 9.896, 4.289], [1.628, 9.213, 5.508]], "Se": [[3.708, 8.397, 4.572], [5.138, 6.577, 11.336], [7.886, 5.326, 13.512], [14.464, 8.004, 4.384], [1.904, 4.706, 11.895], [11.844, 11.939, 13.473], [3.304, 13.75, 0.022], [1.432, 8.186, 11.119], [7.386, 3.644, 7.038], [5.06, 2.627, 12.194], [4.783, 11.987, 14.053], [0.044, 4.102, 2.771], [14.535, 0.078, 13.075], [12.085, 4.387, 5.563], [1.948, 10.244, 1.772], [3.062, 5.933, 8.26], [12.869, 0.614, 7.15], [7.32, 10.416, 5.434], [10.896, 8.832, 4.148], [4.486, 12.441, 3.496], [14.266, 12.615, 9.716], [3.861, 3.799, 8.883], [6.088, 9.324, 1.881], [10.699, 8.387, 13.496], [9.585, 12.077, 14.137], [1.217, 11.518, 5.098], [7.065, 5.081, 1.164], [5.979, 11.785, 10.171], [2.94, 6.716, 3.14], [9.973, 4.366, 13.787], [1.34, 11.077, 12.624], [12.857, 5.83, 11.909], [13.237, 0.725, 4.205], [0.486, 2.077, 9.928], [11.088, 3.863, 9.149], [5.875, 0.724, 8.902], [7.865, 12.904, 2.367], [9.676, 11.206, 10.681], [9.086, 13.304, 7.962], [5.36, 4.246, 3.861], [8.351, 8.763, 1.734], [10.007, 7.13, 10.15], [3.751, 8.158, 14.006], [11.565, 0.308, 10.827], [7.076, 8.555, 8.914], [3.326, 4.113, 0.673], [13.097, 9.521, 10.619], [2.17, 14.291, 7.175], [3.19, 13.979, 10.758], [9.219, 2.16, 14.236], [1.165, 3.043, 6.15], [13.661, 11.346, 6.105], [0.152, 6.982, 0.3], [9.049, 6.825, 6.135], [13.657, 0.547, 1.835], [8.902, 2.472, 3.523], [9.35, 1.044, 7.644], [2.665, 1.24, 3.297], [3.062, 10.687, 8.56], [11.063, 12.177, 2.608], [5.984, 0.645, 5.301], [6.932, 5.895, 6.578], [1.82, 2.486, 14.329], [7.76, 3.931, 10.212], [8.192, 0.092, 11.622], [13.153, 6.959, 7.922], [13.28, 11.338, 2.414], [10.591, 12.668, 4.878], [5.841, 1.257, 1.311], [10.425, 10.153, 7.61], [6.956, 9.347, 12.847], [1.462, 9.059, 7.93]]}}, "run_times": ["melt and quench on a learned NEP in LAMMPS, and an anneal on PET-MAD-S 1.6, 6 runs (100 atoms): 864 to 1,158 s each on 4 vCPUs (AMD EPYC).", "r²SCAN+rVV10 relaxation in VASP, 6 runs (100 atoms): 615 to 1,550 s each on 16 vCPUs (AMD EPYC).", "r²SCAN response to a field in VASP, 4 runs (100 atoms): 1,996 to 2,780 s each on 16 vCPUs (AMD EPYC).", "r²SCAN+rVV10 force constants in VASP, 4 runs (100 atoms): 404 to 730 s each on 16 vCPUs (AMD EPYC, Intel Xeon).", "r²SCAN+rVV10 elastic constants in VASP, 6 runs (100 atoms): 612 to 1,128 s each on 16 vCPUs (AMD EPYC, Intel Xeon).", "HSE06 levels in VASP, 4 runs (100 atoms): 145 to 221 s each on 16 vCPUs (AMD EPYC, Intel Xeon).", "r²SCAN optical spectrum in VASP, 4 runs (100 atoms): 392 to 854 s each on 16 vCPUs (AMD EPYC, Intel Xeon)."]}